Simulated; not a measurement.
{"formula": "Sc(BF4)3", "space_group": "P6_3/m", "property": "band gap", "method": {"name": "HSE06, without phonons or spin–orbit coupling, but for the values that name the coupling", "program": "dft"}, "notes": ["HSE06's band edges were sought on its k-mesh, at points where the ground state's bands lie at or near their edges, and where its own levels pointed to a narrower gap. So a place that symmetry doesn't fix is usually taken from those bands, and is only rough.", "Coordinates of k are in the reciprocal axes of the conventional cell."], "structure": {"cell": {"a": 8.868, "c": 5.21}, "sites": [["Sc", "2c", "1/3", "2/3", 0.25], ["B", "6h", 0.3902, 0.095, 0.25], ["F", "6h", 0.0274, 0.4731, 0.25], ["F", "6h", 0.2194, 0.0291, 0.25], ["F", "12i", 0.2083, 0.7382, 0.5301]], "relaxed_in": "r²SCAN", "starting_structure": "a calculated one from the Alexandria database"}, "values": {"band_gap_eV": 7.86, "gap_type": "indirect, but nearly direct", "valence_top_at": "near k = (0.07, 0.33, 0.33)", "conduction_bottom_at": "Γ", "least_direct_gap_eV": 7.88, "least_direct_gap_at": "near k = (0.27, 0, 0)", "band_gap_with_spin_orbit_eV": 7.84}, "ground_state": {"method": "r²SCAN", "program": "dft", "energy_above_hull_meV_per_atom": 3, "band_gap_eV": 5.99, "magnetic_order": "none"}, "notes_on_the_results": {"notes": ["The gap with spin–orbit coupling is HSE06's, less the 0.02 eV that the coupling takes from the gap in r²SCAN on this structure."], "on_the_method": {"known_error": "In our tests on 19 halides to which it gave over 6 eV, HSE06 was 2 eV narrower than the measured gap on average."}}, "run_times": {"this_property": ["HSE06 single point with band energies (32 atoms, 36 k-points, bands at 4 k-points): 39 s on 16 vCPUs (AMD EPYC).", "r²SCAN+SOC single point with band energies (32 atoms, 45 k-points, with a search for the band edges over many further k-points): 12 s on 16 vCPUs (AMD EPYC).", "Together these used 14 vCPU-minutes.", "Of these, the runs added for a study of the band edges with spin–orbit coupling (methods run: r²SCAN+SOC) used 3.2 vCPU-minutes.", "A calculation may also rest on runs that weren't added for it."]}}